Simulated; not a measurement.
{"formula": "C18H18O", "space_group": "P2_1", "property": "orbital make-up of the electronic states", "method": {"name": "r²SCAN+rVV10, with Löwdin's projections of the states", "program": "our DFT code", "known_error": "In our tests on 61 crystals, our DFT code and VASP agreed within 0.05 eV on a centre and 1 point on a share nine times in ten, but another choice of orbitals often changes a share by 10 to 60% of itself, and typically moves a centre by 0.1 eV, or by 0.3 for an early metal's d and 0.7 for a metal's p."}, "notes": ["Our DFT code projects the states on free atoms' orbitals, made orthogonal by Löwdin's method, and our own script averages over energy, so counts and shares are approximate.", "A shell's centre is the mean energy of the middle 80% of its filled states, over all its element's atoms, and its marks are the means around their 10% and 90% points. Its count includes its share of the bonds, so a formally empty shell has one too.", "What a shell has below the lowest energy that is counted, as in the 2s bands of N, O and F, is left out, so its count can be short.", "Energies are from the valence-band top, and states are counted down to −12 eV. A shell may have gaps between its marks, so its centre is a mean and needn't be a level. Weight in a distant band can pull a mark far out, and the centre too.", "The shares of the highest filled and the lowest empty state are means over any states that are degenerate with them. Those within 0.3 eV can differ, since a flatter band nearby can outweigh that state.", "The rest of the states lies in shells that aren't named, such as most elements' outer s, or in no orbital, as between the atoms.", "The remaining notes are on the crystal's structure and ground state.", "In a crystal of molecules, the gap in r²SCAN+rVV10 was typically 35 to 45% narrower than by G₀W₀ in our tests."], "structure": {"cell": {"a": 10.922, "b": 5.505, "c": 11.631, "beta": 107.08}, "sites": [["C", "2a", 0.04, 0, 0.1936], ["C", "2a", 0.0489, 0.6979, 0.7842], ["C", "2a", 0.0737, 0.6516, 0.6629], ["C", "2a", 0.1459, 0.8535, 0.6234], ["C", "2a", 0.173, 0.6994, 0.8828], ["C", "2a", 0.1922, 0.5861, 0.4645], ["C", "2a", 0.2155, 0.7977, 0.534], ["C", "2a", 0.2184, 0.8901, 0.9537], ["C", "2a", 0.2575, 0.543, 0.3805], ["C", "2a", 0.3075, 0.9628, 0.5199], ["C", "2a", 0.3484, 0.7086, 0.3668], ["C", "2a", 0.3399, 0.9055, 0.0491], ["C", "2a", 0.3743, 0.9171, 0.4377], ["C", "2a", 0.3658, 0.1124, 0.1225], ["C", "2a", 0.4346, 0.7252, 0.068], ["C", "2a", 0.4264, 0.4566, 0.7695], ["C", "2a", 0.4502, 0.2503, 0.8421], ["C", "2a", 0.4814, 0.1382, 0.212], ["H", "2a", -0.0181, 0.6294, 0.5924], ["H", "2a", 0.0022, 0.3205, 0.8042], ["H", "2a", 0.0035, 0.8761, 0.7813], ["H", "2a", 0.0568, 0.0233, 0.1063], ["H", "2a", 0.1324, 0.0021, 0.2632], ["H", "2a", 0.1227, 0.4777, 0.6654], ["H", "2a", 0.1226, 0.4554, 0.4759], ["H", "2a", 0.1609, 0.0552, 0.939], ["H", "2a", 0.2274, 0.5304, 0.8942], ["H", "2a", 0.238, 0.3798, 0.326], ["H", "2a", 0.2941, 0.2552, 0.1079], ["H", "2a", 0.326, 0.1251, 0.575], ["H", "2a", 0.3363, 0.475, 0.6994], ["H", "2a", 0.3992, 0.6768, 0.3009], ["H", "2a", 0.3775, 0.1101, 0.8291], ["H", "2a", 0.4193, 0.566, 0.0109], ["H", "2a", 0.4464, 1.0441, 0.4282], ["H", "2a", 0.5, 0.3001, 0.2675], ["O", "2a", 0.1471, 0.0598, 0.6628]], "relaxed_in": "r²SCAN+rVV10", "starting_structure": "a measured one from the Crystallography Open Database"}, "values": {"filled_shells": {"C 2p": {"electrons_per_atom": 2.9, "centre_eV": -4.7, "lower_mark_eV": -9.2, "upper_mark_eV": -1.2}, "H 1s": {"electrons_per_atom": 0.7, "centre_eV": -5.47, "lower_mark_eV": -9.7, "upper_mark_eV": -2.8}, "O 2p": {"electrons_per_atom": 4.6, "centre_eV": -3.6, "lower_mark_eV": -7.0, "upper_mark_eV": -0.8}}, "shares_within_0.3_eV_of_the_valence_band_top_percent": {"C 2p": 96, "O 2p": 2, "H 1s": 1, "the rest": 1}, "shares_within_0.3_eV_of_the_conduction_band_bottom_percent": {"C 2p": 74, "O 2p": 19, "H 1s": 3, "the rest": 4}, "shares_of_the_highest_filled_state_percent": {"C 2p": 97, "O 2p": 1, "H 1s": 1, "the rest": 1}, "shares_of_the_lowest_empty_state_percent": {"C 2p": 75, "O 2p": 18, "H 1s": 3, "the rest": 4}}, "ground_state": {"method": "r²SCAN+rVV10", "program": "our DFT code", "energy_above_hull_meV_per_atom": 154, "magnetic_order": "none"}, "notes_on_the_results": {"notes": ["The remaining notes are on the crystal's structure and ground state.", "Its volume ends 9% smaller than in the measured structure from which it began. The calculation leaves out thermal and zero-point expansion."]}, "run_times": {"this_property": ["Our DFT code, r²SCAN+rVV10 single point with density of states (74 atoms, 45 k-points, 300-point k-mesh for the density of states): 5.0 min on 16 vCPUs (Intel Xeon)."]}}